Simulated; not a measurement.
{"formula": "SbS2", "space_group": "C2/m", "property": "surface energy and band edges", "of": {"face": "(3 1 -2)", "termination": "S, with S at 0.26 Å, S at 0.48 Å and SbS at 0.65 Å beneath it as cut"}, "method": {"name": "r²SCAN+rVV10 on a slab, with HSE06 for the band edges that are marked so", "program": "dft", "known_error": "In our tests on ten faces, ionisation energies were on average 0.4 eV off in HSE06 and 0.8 in r²SCAN, and up to 1.1 and 1.7 too low (MgO), and seven faces' affinities 0.3 and 0.4 eV off on average, and up to 0.9 and 1.2; the surface energy is untested."}, "notes": ["Layers, chains or molecules can stay where the learned potential left them, with forces under the limit, so the outer atoms' moves are unsure.", "The cut breaks 8.4 Sb–S (2.72 to 2.79 Å) bonds per nm², for the two new faces together.", "The slab is bare and stoichiometric. A learned potential (PET-OMat) chose its cut and starting positions, from which r²SCAN+rVV10 relaxed it, with its middle held. A reconstruction may have been missed.", "The values leave out spin–orbit coupling.", "The remaining notes are on the crystal's structure and ground state.", "The gap in r²SCAN+rVV10 is typically 20 to 30% too narrow, by our tests."], "caution": "Some of these results are doubtful; see the notes after them.", "structure": {"cell": {"a": 15.302, "b": 3.91, "c": 11.586, "beta": 124.03}, "sites": [["Sb", "4i", 0.1174, 0, 0.4148], ["Sb", "4i", 0.1868, 0, 0.0783], ["S", "4i", 0.168, 0, 0.8527], ["S", "4i", 0.2874, 0, 0.6442], ["S", "4i", 0.4187, 0, 0.4486], ["S", "4i", 0.4686, 0, 0.0597]], "relaxed_in": "r²SCAN+rVV10", "starting_structure": "a calculated one from the Open Quantum Materials Database", "slab": {"atoms": 72, "thickness_A": 18.1, "surface_cell": {"a": 9.64, "b": 9.87, "gamma": 88.5}}}, "values": {"surface_energy_J_per_m2": 0.36, "ionisation_energy_eV": 5.23, "electron_affinity_eV": 3.93, "ionisation_energy_hse06_eV": 5.46, "electron_affinity_hse06_eV": 3.74, "gap_at_face_eV": 1.3, "tensile_surface_stress_averaged_over_directions_N_per_m": -0.2, "outer_atoms_move_out_from_slab_middle_A": {"S": 0.01}}, "ground_state": {"method": "r²SCAN+rVV10", "program": "dft", "energy_above_hull_meV_per_atom": 7, "magnetic_order": "none"}, "notes_on_the_results": {"notes": ["The surface stress isn't converged with thickness: a thinner slab gives -0.5 N/m."]}, "run_times": {"this_property": ["The learned potential PET-OMat, first guess at the structure, which DFT may not use (12 atoms): 11 s on 4 vCPUs (AMD EPYC).", "The learned potential PET-OMat, screening and relaxations of candidate slabs, 3 runs (at most 128 atoms): from 81 s (1 face) to 5.3 min (17 faces) on 16 vCPUs (AMD EPYC), summing to 8.6 min.", "r²SCAN+rVV10 single point, 9 runs (cell with vacuum): from 12 s (48 atoms, 4 k-points) to 29 s (72 atoms, 9 k-points) on 16 vCPUs (AMD EPYC), summing to 2.8 min.", "r²SCAN+rVV10 single point, 4 runs: from 9 s (12 atoms, 63 k-points) to 24 s (24 atoms, 8 k-points, cell with vacuum) on 4 vCPUs, summing to 54 s.", "r²SCAN+rVV10 relaxation in a fixed cell (24 atoms, 15 k-points, cell with vacuum, 6 steps): 75 s on 4 vCPUs (Intel Xeon 6975P-C).", "r²SCAN+rVV10 relaxation in a fixed cell, 5 runs (cell with vacuum): from 27 s (36 atoms, 15 k-points, 4 steps) to 57 s (72 atoms, 6 k-points, 8 steps) on 16 vCPUs (AMD EPYC), summing to 3.5 min.", "r²SCAN+rVV10 single point with band energies, 3 runs (cell with vacuum): from 42 s (36 atoms, 18 k-points, bands at 35 k-points) to 79 s (72 atoms, 9 k-points, bands at 14 k-points) on 16 vCPUs, summing to 3.2 min.", "r²SCAN+rVV10 single point with band energies, 2 runs (12 atoms, bands at 1 k-point): 10 s (36 k-points) and 12 s (54 k-points) on 4 vCPUs (AMD EPYC).", "HSE06 single point with band energies (12 atoms, 54 k-points, bands at 5 k-points): 48 s on 16 vCPUs (Intel Xeon).", "HSE06 single point, 3 runs (cell with vacuum): from 36 s (24 atoms, 8 k-points) to 98 s (48 atoms, 4 k-points) on 16 vCPUs (AMD EPYC), summing to 3.4 min.", "Together these used 6.1 vCPU-hours.", "These runs were for 3 cuts of its faces together."]}}